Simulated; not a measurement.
{"formula": "Pd2Cu3Au", "space_group": "Cmmm", "property": "electric field gradients and quadrupole couplings", "method": {"name": "r²SCAN", "program": "our DFT code", "known_error": "These runs use's own PAW data, which differ from the ground state's."}, "notes": ["The gradients are for atoms at rest. Vzz is the tensor's principal value of largest size. A coupling is the size of eQVzz/h, for the isotope's tabulated quadrupole moment Q (Stone, IAEA, INDC(NDS)-0833, 2021). A site's number counts its element's sites in the structure's order.", "Spin–orbit coupling is left out, which can move the gradients at and beside Au. In our tests it moved some heavy elements' by next to nothing, and Bi's in Bi₂Se₃ by over half.", "At Pd, Cu1 and Cu2, a coarser mesh of k-points may change the gradient by up to a quarter, or by 0.04 × 10²¹ V/m² where it is small."], "values": {"sites": {"Pd": {"Vzz_1e21_V_per_m2": 1.89, "asymmetry": 0.06, "isotope": "105Pd", "quadrupole_coupling_size_MHz": 30.2, "highest_NQR_line_MHz": 9.06}, "Cu1": {"Vzz_1e21_V_per_m2": 1.31, "asymmetry": 0.12, "isotope": "63Cu", "quadrupole_coupling_size_MHz": 6.95, "highest_NQR_line_MHz": 3.48}, "Cu2": {"Vzz_1e21_V_per_m2": 0.71, "asymmetry": 0.68, "isotope": "63Cu", "quadrupole_coupling_size_MHz": 3.77, "highest_NQR_line_MHz": 2.03}, "Au": {"Vzz_1e21_V_per_m2": 12.2, "asymmetry": 0.07, "Vzz_axis": "along c", "isotope": "197Au", "quadrupole_coupling_size_MHz": 161, "highest_NQR_line_MHz": 80.6}}}, "structure": {"cell": {"a": 4.02, "b": 12.059, "c": 3.377}, "sites": [["Pd", "4i", 0, 0.333, 0], ["Cu", "2c", 0.5, 0, 0.5], ["Cu", "4j", 0, 0.1696, 0.5], ["Au", "2a", 0, 0, 0]], "relaxed_in": "r²SCAN", "starting_structure": "a calculated one from the Alexandria database"}, "ground_state": {"method": "r²SCAN", "program": "our DFT code", "energy_above_hull_meV_per_atom": 6, "magnetic_order": "none"}, "notes_on_the_results": {"notes": ["By Löwdin's projections in our DFT code, Au's d orbitals hold 9.75 electrons, and dxy + dx²−y² − (dxz + dyz)/2 − dz² is −0.01, with z along the axis of Vzz. These counts move charge from anions to cations, so they compare only between sites with like neighbours, and to about 0.03 electron. A positive imbalance makes Vzz more positive, but uneven p orbitals, which aren't counted, often outweigh it.", "The gradient at Pd is what is left of large parts that cancel. In our repeats of gradients over 0.3 × 10²¹ V/m² that passed our other checks, our DFT code's and VASP's sizes differed by over a quarter at 3 of 36 sites of Pd.", "The gradient at Au is less sure than the known error says. Those of linear gold(I) were 11 to 38% too small, and those of square-planar gold(III) up to 1.9 mm/s off, most of all where the measured one is near zero."]}, "run_times": {"this_property": ["Our DFT code, r²SCAN single point with electric field gradients (6 atoms, 4,800 k-points): 37 s on 4 vCPUs (Intel Xeon).", "Our DFT code, r²SCAN single point with electric field gradients on a coarser k-mesh as a check (6 atoms, 2,240 k-points): 58 s on 4 vCPUs (Intel Xeon).", "Our DFT code, r²SCAN single point (6 atoms, 1,080 k-points): 33 s on 4 vCPUs (AMD EPYC).", "Together these used 8.5 vCPU-minutes."]}}